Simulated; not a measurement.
{"molecule": "SbF2", "what": "The cross section and rate for the ionisation of antimony difluoride by electrons, with its polarisability, in the gas", "formula": "F2Sb", "about": "Each species is calculated as one molecule in vacuum, in its lowest form found. Molecules are chosen to fill series, and some have never been made.", "series": ["The ions of MF2, in the gas", "The ions of SbFX, in the gas", "The ions of SbX2, in the gas", "The ions of SbH₂₋ₙFₙ, in the gas", "The ions of SbFₙ, in the gas", "The ions of SbF₂₋ₙClₙ, in the gas", "The ions of SbF₂₋ₙBrₙ, in the gas"], "method": {"structure": "The lowest form found of the neutral, a doublet, from starts that the learned potential OrbMol-v2 proposed. It was relaxed in ωB97X-D3(BJ), in PySCF.", "cross_section": "The binary-encounter-Bethe (BEB) model of Kim and Rudd (Phys. Rev. A 50, 3954), a formula with no fitted constant, on the binding and kinetic energies of Hartree–Fock orbitals from PySCF 2.15.1. Those are in def2-TZVP. The level with the largest share (93%) of the orbital that ωB97X-D3(BJ)'s ion lacks is moved to ωB97M-V's vertical ionisation energy, as is any that lies above that, and the others keep Hartree–Fock's energies, which are often too deep. The rates depend strongly on those levels, so they're rougher than the peak. It's the total over all the ions that a collision gives, but leaves out excitation followed by autoionisation. Orbitals of like energies are listed together. Atoms beyond Ne have that basis uncontracted, and SBKJC core potentials, after Huo and Kim (Chem. Phys. Lett. 319, 576). Ionisation from those cores is left out.", "on_G₀W₀'s_levels": "The same sum, on ωB97X-D3(BJ)'s orbitals in that basis, with their binding energies from PySCF's G₀W₀ (density-fitted, by analytic continuation), and with no level moved. Each estimates a band of the photoelectron spectrum, without spin–orbit coupling, though beyond about 20 eV a real band often breaks up into satellites. Levels that DFT puts deeper than 40 eV only keep DFT's energies, and are marked so. A level's make-up is Löwdin's, in the free atoms' orbitals. Each spin has levels of its own, which only roughly stand for the ion's multiplets.", "dipole_and_polarisability": "ωB97M-V without its VV10 term, in PySCF, with all electrons in x2c-TZVPPall and diffuse functions. The polarisability is the electronic part alone, from the dipole in small static fields."}, "checks_against_measurements": ["On 13 measured peak cross sections of main-group molecules (etchants, CO2 and halides of Si, Ga, Ge and Sn), BEB on Hartree–Fock's levels is off by a mean of 1.54 Å² (20.6%), and it misses the limits that were set beforehand (20% in values, 50% in their differences, and 85% of those with the right sign). Its mean signed error is -9.8%, and its largest is 3.71 Å². Its differences between related molecules are 38% off, and 10 of the 11 that are clearly not zero have the right sign. On those 13, BEB on G₀W₀'s levels is off by 22.7%, and misses the limits too. On 7 more (alcohols, oxides of nitrogen and C2H2), which are too few to judge, the two are off by 12.5% and 20.6%, or 16.1% and 19.5% with a rough value for SiMe4.", "The rates, and the cross sections away from the peak, aren't checked.", "On 240 measured photoelectron bands up to 20 eV, of 50 small closed-shell molecules with no metal (matched in order), G₀W₀ is off by a mean of 0.24 eV (1.6%) and at most 1.0 eV, which passes the limit of 3% that was set beforehand. On 58 measured first bands of closed shells, many with heavy atoms, G₀W₀ is off by a mean of 0.15 eV (1.3%) and at most 0.5 eV, which passes the limit of 3% that was set beforehand. Radicals' aren't checked.", "On 16 measured polarisabilities (of hydrides, halides, three metallocenes and OsO4), ωB97M-V is off by a mean of 0.31 Å³ (3.6%), which passes the limit of 6% that was set beforehand, as do its trends. It had no case like this one, so this counts as unchecked."], "vertical_ionisation_energy_eV": {"ωB97M-V": 8.76, "PBE0-D3(BJ)": 8.81, "r²SCAN-D4": 8.78, "B2GP-PLYP-D3(BJ)": 8.71, "CCSD(T)": 8.69}, "Hartree–Fock_orbitals_[binding_eV,kinetic_eV,electrons]": [[9.3, 19.0, 1, "moved to the ionisation energy"], [13.0, 33.6, 1], [14.1, 44.1, 1], [16.6, 84.2, 3], [17.2, 80.8, 2], [17.6, 76.4, 3], [17.9, 75.5, 2], [20.6, 53.5, 1], [21.5, 45.1, 1], [42.0, 103.4, 4], [714.7, 1013.4, 4]], "BEB_cross_section_Å²": {"10 eV": 0.152, "12 eV": 0.394, "15 eV": 0.776, "20 eV": 1.66, "30 eV": 3.37, "50 eV": 4.92, "70 eV": 5.42, "100 eV": 5.5, "200 eV": 4.68, "500 eV": 2.93, "1000 eV": 1.83}, "its_peak": {"eV": 89, "Å²": 5.52}, "BEB_rate_coefficient_for_Maxwellian_electrons_m³_per_s": {"kT = 2 eV": {"value": 1.9e-16, "with_the_methods'_highest_and_lowest_ionisation_energies": [1.8e-16, 2e-16]}, "kT = 3 eV": {"value": 1.2e-15, "with_the_methods'_highest_and_lowest_ionisation_energies": [1.2e-15, 1.2e-15]}, "kT = 5 eV": {"value": 6.8e-15, "with_the_methods'_highest_and_lowest_ionisation_energies": [6.8e-15, 7e-15]}, "kT = 10 eV": {"value": 3.5e-14, "with_the_methods'_highest_and_lowest_ionisation_energies": [3.4e-14, 3.5e-14]}}, "on_G₀W₀'s_levels": {"G₀W₀_levels_[binding_eV,kinetic_eV,electrons,make-up]": [[8.8, 23.3, 1, "85% Sb 5p"], [12.7, 49.2, 1, "46% F 2p, 36% Sb 5s"], [13.3, 56.5, 1, "56% F 2p, 29% Sb 5s"], [14.5, 85.6, 3, "99% F 2p"], [14.9, 84.7, 1, "99% F 2p"], [15.0, 75.1, 1, "90% F 2p"], [15.4, 72.5, 3, "88% F 2p"], [16.0, 76.2, 2, "88% F 2p"], [18.8, 45.3, 1, "48% F 2p, 45% Sb 5s"], [19.4, 39.7, 1, "53% Sb 5s, 39% F 2p"], [36.0, 103.6, 4, "90% F 2s"], [673.2, 1012.9, 4, "100% F 1s", "DFT's"]], "BEB_cross_section_Å²": {"10 eV": 0.127, "12 eV": 0.342, "15 eV": 0.739, "20 eV": 1.98, "30 eV": 3.92, "50 eV": 5.65, "70 eV": 6.2, "100 eV": 6.26, "200 eV": 5.31, "500 eV": 3.32, "1000 eV": 2.06}, "its_peak": {"eV": 88, "Å²": 6.3}, "BEB_rate_coefficient_for_Maxwellian_electrons_m³_per_s": {"kT = 2 eV": 1.8e-16, "kT = 3 eV": 1.2e-15, "kT = 5 eV": 7.6e-15, "kT = 10 eV": 4e-14}, "agreement": "Its first level, at 8.83 eV, is 1% above ωB97M-V's vertical ionisation energy without its spin–orbit shift. Its peak is 14% above that on Hartree–Fock's levels, and its rate at kT = 3 eV is 2% above theirs."}, "in_ωB97M-V": {"dipole_moment_D": 3.22, "mean_polarisability_Å³": 5.8}, "atoms_in_ωB97X-D3(BJ)_Å": "Sb 0.000 0.000 0.000; F -0.518 -0.322 1.806; F 1.638 -0.968 0.113", "run_times": ["ωB97X-D3(BJ) relaxations of a neutral species, with its vibrations, and its single points in four functionals and with spin–orbit coupling, and its ions at that structure, its Hartree–Fock orbitals and its dipole in small fields, in PySCF (3 atoms): 151 s on 4 vCPUs (AMD EPYC).", "ωB97X-D3(BJ) single points of a neutral and its cation, with the neutral's Hartree–Fock orbitals and G0W0 levels, in PySCF (3 atoms): 22 s on 4 vCPUs (AMD EPYC)."]}